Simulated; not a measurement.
{"material": "amorphous SiO₂/largely crystalline HfO₂ with an oxide layer of 75% Yb and 25% In", "family": "dipole layers between amorphous silica and largely crystalline hafnia", "design": {"dopant": "Yb", "codopant": "In", "share": 25}, "added_cations_1e14_per_cm2": {"In": 1.81, "Yb": 5.44}, "method": "Learned potentials made this structure. NEP89 quenched the two films, and PET-MAD relaxed them, and then, with every mass set to 25 u, melted the middle of the stack at 5000 K, held it at 3200 K for 4.5 ps, cooled it to 1400 K in 9 ps and then to 100 K, and relaxed it. r²SCAN in VASP at 420 eV (PAW, Γ point, dipole correction) then relaxed it for up to 12 steps, towards 0.12 eV/Å. Atoms tagged 0 stayed where the potentials put them, and those tagged 2 moved as one body. A threshold shift is the vacuum step of a blank, which is the same stack with a layer of HfO₂, less this stack's. The learned potential is poor for open 4f shells, so it melted Lu in place of Yb, and only the DFT relaxation tells the two apart. There Yb is trivalent, with its 4f electrons held in the core, so their levels are left out of the gap. Our DFT code has no PAW file of Eu, Gd or Yb with 4f in the core, so VASP calculated these cells. The undoped ones are our DFT code's.", "check_against_measurements": "This method missed its check: for six elements, differences between mean shifts were 0.32 V off, where 0.25 was allowed and predicting no change gives 0.44. That supports a large change's direction, and not its size. The other quantities are unchecked. No measured shift was compared for In. No measured shift was compared for Yb.", "limits": "There is no silicon channel, gate metal or fixed charge, and the layer was put at the interface by hand. The potentials have no explicit long-range electrostatics. PET-MAD's energies favour large dipoles more than r²SCAN's do, so it probably exaggerates differences between layers. The slab's free faces can set its gap. The melt's height is fixed by an assumed volume for each oxide, which the added thickness mostly repeats.", "note": "This is one small glass. Its step scatters from glass to glass by 0.6 to 1.2 V, depending on the layer, so only the mean of many is a prediction. A state's shares are of its weight inside VASP's PAW spheres, and another division would give other shares.", "zero_of_the_shifts": "The blank only adds HfO₂ to HfO₂, which should shift nothing, yet its vacuum step lies 0.26 ± 0.05 V from that of the stack with no layer, for an unknown cause. So the zero of these shifts is unsure by about that much, and those from the blank were mostly more negative than the measured ones. This layer's mean shift is negative from the blank and positive from the stack with no layer, so the calculation doesn't show which way it moves a threshold.", "threshold_shift_of_all_cells_V": {"mean": -0.165, "standard_error": 0.072, "cells": 125, "mean_from_the_stack_with_no_layer": 0.103}, "r2SCAN": {"vacuum_step_hafnia_less_silica_eV": -1.327, "slab_gap_eV": 3.52, "highest_filled_state_shares": {"O": 0.94, "Si": 0.0, "Hf": 0.06, "Yb": 0.0, "In": 0.0}, "lowest_empty_state_shares": {"O": 0.4, "Si": 0.02, "Hf": 0.13, "Yb": 0.09, "In": 0.36}, "threshold_shift_V": 0.443, "largest_force_left_eV_per_angstrom": 0.103, "dopants": {"In": {"effective_coordination_number": 4.06, "oxygen_bond_angstrom": 2.096, "share_of_its_oxygens_on_Si": 0.75, "share_of_its_oxygens_on_Hf": 0.25}, "Yb": {"effective_coordination_number": 4.77, "oxygen_bond_angstrom": 2.174, "share_of_its_oxygens_on_Si": 0.54, "share_of_its_oxygens_on_Hf": 0.58}}, "Si_O_Si_bridges": 39, "oxygens_on_one_Si": 18, "O_O_bonds": 0}, "structure_from_the_learned_potentials": {"cell_angstrom": [10.5, 10.5, 29.0], "elements": "O Si O O O O Si O O O Si O O Si O O Si Si Si O O Si O O O Si Si O Si O O O Si O O Si Si O O Si O Si O Si O O O O Si Si O O Si O O Si O O Si O O O O O O O Si O O O Si O O O Hf O O O O O Hf O O Hf O O Hf O O O Hf O O O Hf O O O Hf O Hf O O O O O O O O O O O Hf O O Hf Hf Hf O O Hf O O Hf Hf Hf Hf Hf Hf Hf O O O Hf Hf Hf O O O O O O Hf O Yb O O O Yb Yb O Yb O O O Yb Yb O O O O In In O", "tags": "01001000101100110111010010110011010010011000100000010010000101110110111111221222111211221221211221211122211212222211212222212122211111112111121211111111111111111111", "positions_angstrom": [[7.891, 5.193, 6.414], [9.342, 1.959, 10.503], [6.822, 0.282, 8.144], [1.609, 0.13, 8.095], [1.945, 1.443, 10.364], [0.536, 1.276, 5.973], [8.693, 3.921, 7.079], [8.406, 7.182, 8.116], [0.976, 7.368, 11.779], [0.491, 7.145, 8.008], [8.813, 4.698, 10.197], [7.852, 1.903, 9.922], [2.058, 3.404, 5.465], [9.74, 7.282, 9.054], [9.612, 6.094, 10.204], [7.145, 9.18, 10.117], [4.563, 2.6, 8.353], [2.386, 7.44, 11.046], [1.932, 5.03, 15.08], [7.41, 4.617, 10.935], [5.439, 8.671, 7.848], [3.959, 3.399, 13.477], [3.94, 5.146, 5.326], [1.858, 6.798, 5.735], [3.01, 5.942, 10.664], [4.308, 0.776, 6.024], [5.699, 7.122, 16.466], [2.836, 7.994, 9.555], [6.03, 9.64, 8.998], [7.02, 7.79, 5.942], [5.644, 8.953, 12.256], [3.937, 0.587, 12.064], [7.302, 1.797, 8.41], [9.946, 8.642, 9.888], [4.41, 7.724, 5.58], [0.564, 7.515, 6.412], [7.058, 9.564, 11.701], [9.622, 7.086, 5.784], [4.414, 2.258, 5.276], [2.536, 1.363, 11.88], [9.644, 1.089, 11.797], [1.221, 1.483, 8.897], [6.127, 2.892, 8.451], [3.434, 6.524, 6.062], [5.97, 8.048, 17.822], [3.928, 3.719, 7.398], [5.436, 10.142, 5.667], [4.317, 1.161, 7.616], [8.194, 6.815, 6.535], [3.628, 3.622, 5.81], [8.135, 2.38, 7.126], [4.101, 7.021, 16.225], [0.884, 2.815, 6.394], [3.536, 6.479, 7.672], [10.154, 1.458, 9.211], [1.424, 10.497, 6.473], [8.848, 4.271, 8.639], [2.868, 0.084, 5.736], [5.616, 8.594, 6.231], [9.727, 3.5, 10.988], [0.703, 9.109, 6.154], [8.315, 8.931, 12.546], [5.236, 3.796, 12.57], [4.747, 9.949, 9.962], [10.112, 3.799, 6.305], [4.143, 2.93, 9.876], [3.744, 6.64, 9.241], [1.507, 2.741, 7.91], [2.692, 2.846, 12.591], [6.925, 0.621, 12.032], [4.361, 9.612, 11.514], [5.262, 6.258, 9.582], [6.266, 8.967, 20.166], [6.356, 6.16, 20.027], [10.06, 0.699, 22.195], [8.313, 10.083, 21.908], [7.953, 1.129, 17.841], [6.561, 9.761, 23.72], [8.312, 7.36, 21.716], [8.308, 2.11, 21.708], [9.814, 7.989, 17.158], [6.878, 0.775, 15.196], [6.468, 7.844, 15.276], [4.81, 8.614, 23.297], [0.721, 4.592, 14.082], [6.7, 0.952, 20.054], [1.309, 8.616, 23.301], [1.309, 4.837, 21.91], [1.463, 1.25, 17.909], [4.81, 10.084, 21.905], [8.309, 3.361, 23.294], [6.433, 3.411, 19.221], [8.311, 4.835, 21.908], [1.43, 0.649, 12.819], [6.988, 9.826, 18.616], [3.061, 2.068, 23.664], [3.065, 7.32, 23.673], [3.379, 4.527, 14.487], [6.56, 5.948, 22.199], [3.428, 3.297, 19.303], [7.247, 5.198, 18.604], [5.022, 0.25, 18.017], [4.808, 4.836, 21.909], [6.557, 7.32, 23.668], [6.559, 2.069, 23.662], [1.382, 9.009, 16.986], [3.149, 0.808, 19.922], [4.806, 7.361, 21.713], [3.304, 0.12, 15.965], [4.808, 2.11, 21.708], [10.056, 2.067, 23.667], [1.309, 10.085, 21.908], [3.06, 0.699, 22.193], [1.307, 7.363, 21.718], [10.096, 1.371, 20.016], [8.335, 2.214, 19.544], [8.311, 8.613, 23.299], [5.064, 1.092, 16.045], [3.059, 9.762, 23.721], [1.306, 2.112, 21.711], [4.808, 3.361, 23.294], [10.062, 9.76, 23.724], [10.057, 7.318, 23.676], [2.834, 10.374, 17.974], [10.059, 5.951, 22.202], [1.499, 2.264, 19.606], [1.308, 3.363, 23.296], [6.562, 0.698, 22.193], [3.059, 5.951, 22.201], [10.306, 4.722, 17.816], [9.33, 7.278, 15.32], [3.259, 8.595, 18.809], [5.994, 5.55, 17.0], [8.87, 1.562, 15.95], [4.949, 7.628, 19.645], [2.505, 7.27, 17.412], [6.559, 4.509, 23.722], [0.916, 4.059, 19.23], [4.672, 2.233, 14.39], [0.686, 6.658, 17.919], [3.622, 6.16, 18.802], [10.059, 4.508, 23.724], [4.946, 2.003, 19.39], [3.058, 4.509, 23.724], [0.224, 6.857, 13.757], [0.25, 8.942, 13.76], [1.763, 6.654, 15.182], [8.868, 4.144, 19.259], [10.404, 9.502, 11.743], [1.182, 10.261, 15.059], [9.419, 3.256, 16.828], [0.003, 2.61, 13.321], [3.156, 8.607, 11.928], [8.533, 2.588, 14.14], [1.914, 4.568, 16.647], [6.677, 2.131, 13.314], [3.904, 4.442, 17.582], [8.695, 8.907, 18.435], [4.904, 2.614, 17.229], [9.377, 9.96, 15.931], [0.242, 1.594, 15.11], [8.113, 8.877, 14.64], [5.401, 4.466, 10.548], [8.772, 6.19, 17.728]]}, "structure_after_r2SCAN": {"cell_angstrom": [10.5, 10.5, 29.0], "elements": "O Si O O O O Si O O O Si O O Si O O Si Si Si O O Si O O O Si Si O Si O O O Si O O Si Si O O Si O Si O Si O O O O Si Si O O Si O O Si O O Si O O O O O O O Si O O O Si O O O Hf O O O O O Hf O O Hf O O Hf O O O Hf O O O Hf O O O Hf O Hf O O O O O O O O O O O Hf O O Hf Hf Hf O O Hf O O Hf Hf Hf Hf Hf Hf Hf O O O Hf Hf Hf O O O O O O Hf O Yb O O O Yb Yb O Yb O O O Yb Yb O O O O In In O", "tags": "01001000101100110111010010110011010010011000100000010010000101110110111111221222111211221221211221211122211212222211212222212122211111112111121211111111111111111111", "positions_angstrom": [[7.891, 5.193, 6.414], [9.336, 1.959, 10.479], [6.822, 0.282, 8.144], [1.609, 0.13, 8.095], [1.937, 1.405, 10.36], [0.536, 1.276, 5.973], [8.693, 3.921, 7.079], [8.406, 7.182, 8.116], [0.985, 7.37, 11.698], [0.491, 7.145, 8.008], [8.808, 4.702, 10.192], [7.844, 1.92, 9.92], [2.058, 3.404, 5.465], [9.74, 7.282, 9.054], [9.615, 6.093, 10.202], [7.144, 9.121, 10.078], [4.563, 2.6, 8.353], [2.419, 7.444, 11.027], [1.826, 5.044, 14.977], [7.41, 4.636, 10.944], [5.439, 8.671, 7.848], [3.902, 3.436, 13.418], [3.94, 5.146, 5.326], [1.858, 6.798, 5.735], [3.062, 5.956, 10.637], [4.308, 0.776, 6.024], [5.546, 7.086, 16.323], [2.87, 8.021, 9.543], [6.03, 9.64, 8.998], [7.02, 7.79, 5.942], [5.668, 8.935, 12.254], [3.946, 0.587, 12.071], [7.302, 1.797, 8.41], [9.926, 8.656, 9.868], [4.41, 7.724, 5.58], [0.564, 7.515, 6.412], [7.084, 9.511, 11.654], [9.622, 7.086, 5.784], [4.414, 2.258, 5.276], [2.531, 1.348, 11.872], [9.657, 1.079, 11.759], [1.221, 1.483, 8.897], [6.127, 2.892, 8.451], [3.434, 6.524, 6.062], [5.847, 8.058, 17.64], [3.928, 3.719, 7.398], [5.436, 10.142, 5.667], [4.317, 1.161, 7.616], [8.194, 6.815, 6.535], [3.628, 3.622, 5.81], [8.135, 2.38, 7.126], [3.939, 6.988, 16.128], [0.884, 2.815, 6.394], [3.536, 6.479, 7.672], [10.148, 1.473, 9.184], [1.424, 10.497, 6.473], [8.848, 4.271, 8.639], [2.868, 0.084, 5.736], [5.616, 8.594, 6.231], [9.72, 3.498, 10.976], [0.703, 9.109, 6.154], [8.339, 8.866, 12.485], [5.19, 3.825, 12.528], [4.765, 9.965, 9.976], [10.112, 3.799, 6.305], [4.136, 2.931, 9.875], [3.788, 6.677, 9.222], [1.507, 2.741, 7.91], [2.65, 2.853, 12.536], [6.959, 0.571, 11.977], [4.383, 9.61, 11.524], [5.313, 6.308, 9.554], [6.157, 8.942, 20.003], [6.268, 6.135, 19.854], [9.955, 0.687, 22.01], [8.207, 10.071, 21.723], [7.847, 1.102, 17.696], [6.455, 9.749, 23.534], [8.206, 7.348, 21.531], [8.202, 2.098, 21.523], [9.691, 7.955, 17.033], [6.759, 0.733, 15.078], [6.315, 7.734, 15.088], [4.704, 8.602, 23.112], [0.629, 4.575, 13.977], [6.591, 0.93, 19.888], [1.203, 8.604, 23.115], [1.203, 4.825, 21.725], [1.37, 1.2, 17.748], [4.704, 10.072, 21.72], [8.204, 3.349, 23.109], [6.316, 3.381, 19.057], [8.205, 4.823, 21.723], [1.428, 0.64, 12.814], [6.872, 9.802, 18.466], [2.955, 2.056, 23.479], [2.959, 7.308, 23.488], [3.292, 4.571, 14.401], [6.454, 5.936, 22.014], [3.303, 3.245, 19.156], [7.128, 5.155, 18.439], [4.914, 0.242, 17.885], [4.702, 4.824, 21.724], [6.451, 7.308, 23.482], [6.453, 2.057, 23.477], [1.276, 8.972, 16.905], [3.03, 0.776, 19.775], [4.7, 7.349, 21.528], [3.219, 0.076, 15.857], [4.702, 2.098, 21.523], [9.95, 2.055, 23.482], [1.204, 10.073, 21.722], [2.954, 0.687, 22.008], [1.201, 7.351, 21.533], [9.981, 1.345, 19.844], [8.223, 2.192, 19.386], [8.206, 8.601, 23.114], [4.948, 1.065, 15.929], [2.953, 9.75, 23.535], [1.2, 2.1, 21.525], [4.703, 3.349, 23.109], [9.956, 9.748, 23.538], [9.951, 7.306, 23.491], [2.741, 10.329, 17.86], [9.954, 5.939, 22.017], [1.386, 2.224, 19.434], [1.202, 3.351, 23.111], [6.456, 0.686, 22.007], [2.953, 5.939, 22.016], [10.174, 4.694, 17.667], [9.212, 7.266, 15.192], [3.168, 8.562, 18.692], [5.846, 5.525, 16.871], [8.776, 1.518, 15.829], [4.859, 7.598, 19.488], [2.365, 7.235, 17.33], [6.453, 4.497, 23.537], [0.791, 4.003, 19.052], [4.582, 2.254, 14.324], [0.543, 6.619, 17.794], [3.508, 6.13, 18.7], [9.953, 4.496, 23.539], [4.839, 1.982, 19.24], [2.952, 4.497, 23.539], [0.09, 6.846, 13.625], [0.27, 8.898, 13.685], [1.604, 6.652, 15.094], [8.748, 4.114, 19.092], [10.435, 9.512, 11.705], [1.11, 10.234, 14.999], [9.308, 3.229, 16.679], [-0.047, 2.584, 13.261], [3.183, 8.596, 11.928], [8.455, 2.538, 14.034], [1.798, 4.554, 16.534], [6.598, 2.102, 13.221], [3.781, 4.418, 17.459], [8.568, 8.877, 18.286], [4.788, 2.595, 17.093], [9.266, 9.922, 15.814], [0.141, 1.553, 15.032], [7.942, 8.848, 14.563], [5.392, 4.506, 10.526], [8.636, 6.155, 17.561]]}, "run_times": ["melt and quench of 2 cells with the learned potential PET-MAD, 64 runs (164 atoms): 4,088 to 6,541 s each on 4 vCPUs (AMD EPYC).", "r²SCAN relaxation in VASP, 127 runs (164 atoms): 902 to 9,894 s each on 16 vCPUs (AMD EPYC, Intel Xeon).", "HSE06 single point in VASP, 4 runs (164 atoms): 1,234 to 2,274 s each on 16 vCPUs (AMD EPYC).", "r²SCAN relaxation in VASP, with no result as it passed its time limit: 24,004 s on 16 vCPUs (AMD EPYC)."]}